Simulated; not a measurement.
{"formula": "Cs2Hg2SnI4", "space_group": "I4/mmm", "property": "optical response and colour of a metal", "method": {"name": "r²SCAN+rVV10", "program": "dft", "known_error": "In our tests on 21 metals, its reflectance near 633 nm missed the measured one by 4 percentage points in the median, but by 19 to 28 in copper, TiN and AuAl₂, and in an earlier test by 38 in VN."}, "notes": ["The spectrum is that of independent particles, without local fields or spin–orbit coupling. The free electrons' damping isn't calculated, but taken as 0.1 eV. The transitions between bands are smeared by 0.1 eV, and their lifetimes, which would smooth peaks and dips, are left out.", "A reflectance is a flat surface's at normal incidence, and the colour is that of its mirror reflection in daylight. They and ε are means over polarisations. The film is free-standing and has that mean ε, and the sunlight is AM1.5G. The sphere is far smaller than the wavelength, and a value for a range is a mean over photon energy. The dip is the lowest clear local minimum from 390 to 750 nm, and its place is only rough."], "caution": "Some of these results are doubtful; see the notes after them.", "values": {"unscreened_plasma_energy_of_free_electrons_eV": null, "polarisation_of_plasmon_and_onset": "none, as they are those of the mean ε", "lowest_plasmon_eV": null, "interband_onset_eV": 0.61, "reflectance_percent": {"450 nm": 24, "550 nm": 27, "633 nm": 28, "650 nm": 27}, "permittivity_at_633_nm": {"ε1": 5.6, "ε2": 3.5}, "dip_in_reflectance": {"wavelength_nm": 740, "reflectance_percent": 22}, "interband_ε2": {"0.5 eV": 0.01, "0.75 eV": 19, "1 eV": 10, "1.25 eV": 2.9, "1.5 eV": 1.2, "2 eV": 3.4, "3 eV": 5.5, "5 eV": 3.8}, "colour_CIELAB": {"L*": 59, "a*": 0, "b*": 4, "C*": 4}, "sunlight_absorbed_by_an_opaque_piece_percent": 70, "daylight_through_a_10_nm_film_percent": 70, "width_of_hyperbolic_range_eV": 0.46, "absorption_of_a_small_sphere_in_water_um2_per_um3": {"400 to 700 nm": 13, "700 to 1350 nm": 6.3}, "mean_interband_ε2_from_800_to_2500_nm": 7.9}, "structure": {"cell": {"a": 9.04, "c": 8.928}, "sites": [["Cs", "4d", 0, 0.5, 0.25], ["Hg", "4e", 0, 0, 0.332], ["Sn", "2a", 0, 0, 0], ["I", "8h", 0.2443, 0.2443, 0]], "relaxed_in": "r²SCAN+rVV10", "starting_structure": "a calculated one from the Alexandria database"}, "ground_state": {"method": "r²SCAN+rVV10", "program": "dft", "energy_above_hull_meV_per_atom": 31, "magnetic_order": "none"}, "notes_on_the_results": {"notes": ["In this method it is a semimetal, whose few free carriers depend on how the Fermi level is smeared. Their plasma energy comes out about 0.2 eV (0.1 across c and 0.2 along c), which is too rough to count as a value, and the plasmon gets none either.", "Up to 8 eV, the mean ε₂ of the transitions between bands has local peaks of 28 at 0.8 eV, 3.5 at 2.0 eV, 6.5 at 3.2 eV and 5.1 at 4.8 eV. It first reaches 1 at 0.61 eV.", "At 633 nm, depending on the polarisation, it reflects 24% across c and 34% along c, a contrast of 9 points by the unrounded values.", "Between 0.5 and 5 eV, a small sphere of it in water absorbs with its most prominent peak at 1.53 eV, where its cross-section for each volume is 18 μm² per μm³ and ε is −3.0 + 3.0i for the polarisation that absorbs most. By 5 eV that cross-section has risen further, to 48. The sphere's plasmon needs ε₁ near −3.5 and a small ε₂.", "From 1.07 eV to 1.53 eV the crystal is hyperbolic: ε₁ is negative for one polarisation and positive for another, and in both larger in size than ε₂. The loss matters least at 1.32 eV, where ε is 7.3 + 0.15i across c and −8.6 + 6.2i along c. Its lower end is set by the negative ε₁, and just beyond it ε is −21 + 21i along c. Its upper end is set by the negative ε₁, and just beyond it ε is −2.8 + 2.9i along c.", "The remaining notes are on the crystal's structure and ground state.", "The ground state's bands, in r²SCAN+rVV10, touch or overlap only slightly, and that functional can close a real gap."]}, "run_times": {"this_property": ["r²SCAN+rVV10 single point with independent-particle optics (9 atoms, 192 k-points, 48-point k-mesh for the optics, 166 bands, k·p interpolation between the k-points): 97 s on 4 vCPUs (Intel Xeon)."]}}